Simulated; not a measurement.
{"formula": "Cs", "space_group": "Im-3m", "property": "relaxed structure and ground state", "method": {"name": "PBE", "program": "dft", "in_general": "The crystal is relaxed with density functional theory in a plane-wave PAW code, using PBE, a GGA functional, with spin. DFT starts from a learned potential's guess (PET-MAD or PET-OMat) where that lies near the starting structure, and from the starting structure too where the guess goes far. A few collinear magnetic orders are tried wherever a moment survives, and the relaxation keeps the starting symmetry unless such an order lowers it. All this is at 0 K, for perfectly ordered crystals, without zero-point energy, spin–orbit coupling, a Hubbard U or long-range dispersion forces."}, "structure": {"cell": {"a": 6.156}, "sites": [["Cs", "2a", 0, 0, 0]], "relaxed_in": "PBE", "starting_structure": "a measured one from the Crystallography Open Database", "before_relaxation": {"space_group": "Im-3m", "cell": {"a": 6.067}, "sites": [["Cs", "2a", 0, 0, 0]]}}, "values": {"volume_Å3_per_atom": 116.66, "density_g_per_cm3": 1.89, "formation_energy_eV_per_atom": 0.0, "band_gap_eV": 0.0, "magnetic_order": "none"}, "measured": ["Measured at 78 K: a = 6.067 Å (Barrett, Acta Crystallographica, 1956; COD 9011011). The relaxed volume is 4.5% larger."], "notes_on_the_results": {"notes": ["Relaxed Cs: space group Im-3m, 1 atom in the primitive cell, 116.66 Å³ per atom, 1.89 g/cm³", "Neighbours: Cs has 8 Cs at 5.33 Å [cube].", "Formation energy: 0.000 eV per atom, from bcc Cs (space group Im-3m).", "Magnetism: no moments survive from a start with parallel spins.", "Band gap (PBE): none, so it is a metal. The density of states at the Fermi level, averaged over about 0.1 eV, is 1.34 per eV per atom."]}, "run_times": {"this_calculation": ["PBE single point (1 atom, 5×5×5 k-mesh, spin-polarised): 4 s on 4 vCPUs (AMD EPYC).", "PBE relaxation, 2 runs (1 atom, 4 steps): 5 s (10×10×10 k-mesh) and 18 s (13×13×13 k-mesh) on 4 vCPUs.", "PBE single point with band energies (1 atom, 8×8×8 k-mesh, bands at 96 k-points): 11 s on 4 vCPUs (Intel Xeon).", "Together these used 2.5 vCPU-minutes."]}}